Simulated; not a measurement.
{"formula": "EuCu2Sn2", "space_group": "C2/m", "property": "magnetic ground state among collinear orders", "method": {"name": "r²SCAN", "program": "dft", "known_error": "On compounds whose moments are Eu's in our tests, it told rightly whether a magnet has a net moment or is an antiferromagnet in 40 of 65, gave a net moment to 25 of the 51 antiferromagnets, and gave moments to all 6 that have no magnetic order. Its competing phases and elements may have used one too. Put on one zero, their energies agreed within 0.13 meV per atom in nine of ten, but about one magnetic run in fifty ended in another state."}, "notes": ["The moments are spins alone, and a site's is that within a sphere whose radius is about 0.4 of its atom's shortest bond.", "The values with spin–orbit coupling rest on a further run, with no atom moved and the spins started along c. All the others leave it out.", "r²SCAN puts Eu's filled 4f levels too high, which narrows the gap of a compound of divalent Eu or closes it, and its volume can be 5% too small.", "r²SCAN can choose the wrong magnetic order in a metal."], "caution": "Some of these results are doubtful; see the notes after them.", "structure": {"cell": {"a": 11.139, "b": 4.3, "c": 4.76, "beta": 109.25}, "sites": [["Eu", "2a", 0, 0, 0], ["Cu", "4i", 0.2567, 0, 0.8559], ["Sn", "4i", 0.3587, 0, 0.4302]], "relaxed_in": "r²SCAN", "starting_structure": "a calculated one from the Materials Project"}, "values": {"magnetic_order": "antiferromagnetic", "kind_of_order_is_decided_in_this_method": true, "net_moment_μB_per_formula_unit": 0.0, "site_moments_μB": {"Eu": [6.8, -6.8]}, "with_spin_orbit": {"sizes_of_spin_moments_μB": {"Eu": 6.76}}, "without_it_on_the_same_k_points": {"sizes_of_spin_moments_μB": {"Eu": 6.8}}, "list_of_orders": [{"order": "the ground state's order (spins opposed in none of the Eu–Eu pairs at 4.29 Å, all at 4.76 Å and none at 5.98 Å)", "energy_meV_per_magnetic_atom": -4.9}, {"order": "spins opposed in all of the Eu–Eu pairs at 4.29 Å, none at 4.76 Å and half at 5.98 Å", "energy_meV_per_magnetic_atom": -3.7}, {"order": "spins opposed in none of the Eu–Eu pairs at 4.29 Å, none at 4.76 Å and all at 5.98 Å", "energy_meV_per_magnetic_atom": -2.9}, {"order": "spins opposed in all of the Eu–Eu pairs at 4.29 Å, all at 4.76 Å and half at 5.98 Å", "energy_meV_per_magnetic_atom": -2.5}, {"order": "parallel spins", "energy_meV_per_magnetic_atom": 0}]}, "ground_state": {"method": "r²SCAN", "program": "dft", "energy_above_hull_meV_per_atom": 0}, "notes_on_the_results": {"notes": ["By their coarse meshes of k-points, the list's energies can be several meV off.", "Learned potentials relaxed some other structures of this formula and put them higher, and DFT didn't calculate them, so one may still be lower.", "Spins are parallel out to 4.30 Å, and opposed in all of the Eu–Eu pairs at 4.76 Å and in none at 5.97 Å. The spins form alternating (001) layers, 4.5 Å apart.", "This is the lowest state found from six collinear starts. The list's distances and energies, per Eu, are from rougher runs with fewer k-points, on the structure relaxed from parallel spins. With the two compared states relaxed and with the full k-points, this state lies 4.8 meV per Eu below parallel spins. The list leaves out further states, from +0.9 up.", "Spin–orbit coupling takes the ground state's density of states at the Fermi level from 0.60 to 0.81 per eV per atom. So large a change may come from a sharp peak, and is then unreliable."]}}